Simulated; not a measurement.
{"formula": "Sr2MgMoO6", "space_group": "I4/m", "property": "band gap under pressure", "method": {"name": "r²SCAN, from cells of slightly less and more volume with the shape and atoms relaxed, at 0 K", "program": "dft", "known_error": "In our tests of r²SCAN on nine mostly stiff crystals without moments, the gap's dE/d ln V was on average 1.0 eV from the measured one and its dE/dP 7 meV per GPa, though a soft crystal's error per GPa can be many times that."}, "notes": ["The remaining notes are on the crystal's structure and ground state.", "A measured crystal that otherwise matches it is reported with a distortion to a lower symmetry, which the calculated one lacks.", "The gap in r²SCAN is typically 20 to 30% too narrow, by our tests."], "caution": "Some of these results are doubtful; see the notes after them.", "structure": {"cell": {"a": 5.559, "c": 7.959}, "sites": [["Sr", "4d", 0, 0.5, 0.25], ["Mg", "2a", 0, 0, 0], ["Mo", "2b", 0, 0, 0.5], ["O", "4e", 0, 0, 0.259], ["O", "8h", 0.2239, 0.2946, 0]], "relaxed_in": "r²SCAN", "starting_structure": "a measured one from the Crystallography Open Database"}, "values": {"gap_slope_with_pressure_meV_per_GPa": 10.2, "gap_slope_with_log_volume_eV": -1.46, "least_direct_gap_slope_with_log_volume_eV": -1.44, "hydrostatic_bulk_modulus_GPa": 143}, "ground_state": {"method": "r²SCAN", "program": "dft", "energy_above_hull_meV_per_atom": 0, "band_gap_eV": 2.57, "magnetic_order": "none"}, "notes_on_the_results": {"notes": ["With 2% less and more volume (steps of 0.02 in ln V), and the shape and atoms relaxed, the pressure changes by +2.99 and −2.73 GPa, which is a bulk modulus of 143 GPa. Each 1% of volume changes a by 0.35% and c by 0.30%.", "The r²SCAN gap changes by +29 meV when squeezed and by −29 meV when stretched, so dE/d ln V is −1.46 eV and dE/dP is 10.2 meV per GPa.", "The least direct gap changes by +29 meV when squeezed and by −29 meV when stretched, so its dE/d ln V is −1.44 eV and its dE/dP is 10.1 meV per GPa.", "Its elastic constants didn't settle whether the structure is mechanically stable, and these results are for it with its symmetry kept.", "The remaining notes are on the crystal's structure and ground state.", "The crystal's relaxation began in space group P-1 with 10 atoms in the primitive cell, and ended within 0.03 Å of the higher symmetry of space group I4/m."]}, "run_times": {"this_property": ["r²SCAN relaxation in a fixed cell, 9 runs (10 atoms, 7×7×7 k-mesh): from 12 s (2 steps) to 32 s (6 steps) on 16 vCPUs (AMD EPYC), summing to 3.1 min.", "r²SCAN single point with band energies, 2 runs (10 atoms, 4×4×4 k-mesh, bands at 157 k-points): 7 to 10 s each on 16 vCPUs (AMD EPYC).", "r²SCAN single point with band energies (10 atoms, 4×4×4 k-mesh, bands at 127 k-points): 14 s on 4 vCPUs (AMD EPYC).", "Together these used 56 vCPU-minutes."]}}